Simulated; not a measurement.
{"material": "amorphous Si₀.₈Nd₀.₂O₁.₉ on GaN", "family": "amorphous insulators on GaN and silicon carbide", "design": {"channel": "GaN", "host": "Si", "guest": "Nd", "share": 0.2, "nitrogen": 0}, "what": "band alignment of amorphous Si₀.₈Nd₀.₂O₁.₉ on GaN(0001)", "method": "The line-up is the mean of 10 stacks in r²SCAN, and the insulator's edges are the median of 6 vibrating cells in dielectric-dependent PBE0. All were quenched with the learned potential PET-MAD. The channel's edges are HSE06's, with spin–orbit coupling. The code is our DFT code, but for the channel's lattice and spin–orbit shift and the permittivity, which are VASP's. The interfaces are abrupt, with no interlayer. A stack has a gap if r²SCAN gives it over 0.3 eV at its one k-point. The others are averaged in, and the barriers are unsound if they are the majority. The optical permittivity is from r²SCAN in VASP.", "check_against_measurements": {"summary": "Barriers for holes were compared with 18 photoemission values from three groups, mostly of simple oxides on GaN. A change of insulator within one group's values was 0.63 eV off, against 1.03 eV for predicting no change, but among the metal oxides alone it was hardly better than predicting no change. Barriers for electrons failed the same check (1.6 eV off, no better than no change), and oxynitrides, the interface's own dipole and the other properties are unchecked.", "properties": {"barrier for holes": {"bar": "missed, with an error in a change of 0.63 eV, where 0.5 was allowed and predicting no change gives 1.03", "least_change_taken_as_resolved": "0.65 eV"}}, "failed": {"barrier for electrons": "an error in a change of 1.63 eV, against a bar of 0.50 and 1.60 for predicting no change"}}, "known_limit": "Against 12 measured cases on GaN and SiC, ten of this method's conduction edges were within about 0.8 eV, as often high as low. MgO's was about 3 eV too low, and that of an oxide of Al and Ti 1.5 eV too high. So a change in the barrier for electrons between insulators was no better than predicting none. Where our DFT code holds a lanthanide's 4f shell in the core, it uses pslibrary's PAW files with an added f projector. That projector was set by agreement with VASP, so a repeat in VASP isn't wholly independent.", "caveats": ["The learned potential treated Nd as La. DFT has Nd with its 4f shell in the core, so the edges leave out any 4f levels.", "By our own rule, a cell is partly crystallised if its cations' strongest Bragg peak is over half a perfect crystal's. Glassy ones have 0.15 to 0.4 of it, and some lie between.", "The hybrid's gaps of these glasses can miss those of real films by about 2 eV either way. Silica's is 9.9 eV against a measured 8.9 (Afanas'ev and Stesmans, 2000), and MgO's barriers on GaN are 2.3 eV for holes and 0.1 for electrons, against a measured 1.2 and 2.8 (Supardan and colleagues, 2019)."], "against_photoemission": "This very pair wasn't compared. In the check's SiO₂ on GaN, the barrier for holes is within 0.1 eV of the median of 2 series of measurements (whose values span 1.2 eV). This design may miss by another amount.", "percent_of_stacks_with_a_gap": 100.0, "channel_gap_ev": 3.154, "values": {"electron_barrier_ev": 3.466, "hole_barrier_ev": 1.323, "insulator_gap_ev": 7.942, "density_g_cm3": 3.205, "optical_permittivity": 2.497}, "standard_errors_of_sampling": {"electron_barrier_ev": 0.157, "hole_barrier_ev": 0.166, "insulator_gap_ev": 0.096, "density_g_cm3": 0.027, "optical_permittivity": 0.016}, "partly_crystallised_but_counted_with_the_rest": {"stacks": "0 of 10", "cells_of_the_glass": "0 of 6"}, "definitions": "The barrier for holes is the channel's valence edge less the insulator's, and that for electrons is the insulator's conduction edge less the channel's. By our own rule, the glass's valence edge passes over one filled level for every 20 anions, which in oxides usually puts it 0.2 to 0.7 eV under the highest, and with nitrogen can put it further. Its conduction edge passes over up to as many empty levels that are spread over fewer than ten atoms.", "run_times": ["r²SCAN and HSE06 on the channel's crystal in our DFT code (4 atoms): 11 s on 16 vCPUs (Intel Xeon).", "melt, quench and vibrations of the glass with PET-MAD, 6 runs (116 atoms): 2,160 to 2,812 s each on 4 vCPUs (AMD EPYC).", "r²SCAN relaxation of the glass in our DFT code, 6 runs (116 atoms): 204 to 504 s each on 16 vCPUs (AMD EPYC, Intel Xeon).", "levels of the glass in our DFT code, once with HSE06 and twice with dielectric-dependent PBE0, 6 runs (116 atoms): 212 to 333 s each on 16 vCPUs (AMD EPYC).", "melt and quench of the insulator on the channel with PET-MAD, 10 runs (293 atoms): 1,162 to 1,836 s each on 16 vCPUs (AMD EPYC).", "r²SCAN relaxation of the stack in our DFT code, 10 runs (383 atoms): 676 to 1,951 s each on 16 vCPUs (Intel Xeon)."]}